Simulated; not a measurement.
{"formula": "Cd3SeS2", "space_group": "Fdd2", "property": "point defect", "of": {"defect": "S on Se's site"}, "method": {"name": "r²SCAN+rVV10 supercell at one k-point, searched from several starting structures in PBEsol, corrected for its size, and set against HSE06's band edges", "program": "VASP 6.6.1, with our DFT code for the band edges and the permittivity, and pydefect 0.10.1 for the correction"}, "notes": ["Charges from +2 to −2 were calculated, in a supercell of 72 atoms whose images lie 11.9 Å apart. There, at one mean-value k-point, away from Γ, VASP relaxed 17 defect structures with PBEsol, and then, with r²SCAN+rVV10, the best at each charge that the defect held. A relaxation stops, often at its first step in the second functional, once it is predicted to gain under 4 meV more in the first or 8 meV in the second, and that gain is counted. One that runs out of steps may have up to 50 meV left. The size correction (after Kumagai and Oba) uses a static permittivity of 9.3.", "An electron that might trap itself beside it wasn't sought. Only the nearest neighbours are listed, so longer bonds may be left out.", "The remaining notes are on the crystal's structure and ground state.", "The gap in r²SCAN+rVV10 is typically 20 to 30% too narrow, by our tests."], "values": {"host_band_gap_eV": 1.89, "stable_charges": [0], "transition_levels": [], "formation_energy_with_fermi_level_at_valence_band_top_eV": {"+2": 0.96, "0": -0.02}, "formation_energy_with_fermi_level_in_mid_gap_eV": -0.02, "growth_for_these_energies": {"favours_the_defect": "most", "chemical_potentials_from_elements_at_0_K_eV": {"S": -0.12, "Se": 0.0}, "in_equilibrium_with": ["solid CdS from the Materials Project", "solid CdSe from the Materials Project"]}}, "structure": {"cell": {"a": 8.391, "b": 25.18, "c": 11.857}, "sites": [["Cd", "16b", 0.0003, 0.2462, 0], ["Cd", "16b", 0.007, 0.0815, 0.5045], ["Cd", "16b", 0.0073, 0.4174, 0.5066], ["Se", "16b", 0.0007, 0.3317, 0.1283], ["S", "8a", 0, 0, 0.1292], ["S", "8a", 0, 0, 0.6293], ["S", "16b", 0.0004, 0.1656, 0.1284]], "relaxed_in": "r²SCAN+rVV10", "starting_structure": "a calculated one from the Alexandria database"}, "ground_state": {"method": "r²SCAN+rVV10", "program": "our DFT code", "energy_above_hull_meV_per_atom": 5, "magnetic_order": "none"}, "notes_on_the_results": {"notes": ["Aligned by the mean electrostatic potential, HSE06's valence-band top lies 0.33 eV below r²SCAN+rVV10's, and its conduction-band bottom 0.26 eV above r²SCAN+rVV10's, whose gap is 1.31 eV with the supercell's settings. Unless it is said below, a deep level stays put while those edges move, so its depth changes by that edge's shift.", "The defect is neutral at every Fermi level, with no level in the gap. No positive state was found to be stable in the gap (though the crossing (+2/0) lies only 0.49 eV inside the valence band).", "At a charge of 0, it has 4 Cd at 2.54 Å, where Se had 4 Cd at 2.63 Å.", "These energies put the crystal 5 meV per atom above its competing phases of other formulas, which is within the functional's error, so it is taken as level with them, which narrows the chemical potentials' range or fixes them.", "When neutral it costs about nothing, so it mixes freely with the host."], "on_the_method": {"known_error": "This sort of defect wasn't checked systematically, but donors' levels deeper than 0.1 eV were 0.4 eV from measured ones on average, and anion vacancies' 0.6 eV; formation energies were 0.5 eV off for Schottky and Frenkel pairs, nearly all in halides, and a like calculation of neutral oxygen vacancies was 0.8 eV off."}}, "run_times": {"this_property": ["Our DFT code, r²SCAN single point (24 atoms, 25 k-points): 76 s on 4 vCPUs (AMD EPYC).", "Our DFT code, r²SCAN single point (24 atoms, 75 k-points): 25 s on 16 vCPUs (AMD EPYC).", "Our DFT code, r²SCAN single point with band energies (24 atoms, 25 k-points, bands at 33 k-points): 31 s on 16 vCPUs (AMD EPYC).", "Our DFT code, r²SCAN single point with band energies (24 atoms, 25 k-points, bands at 4 k-points): 43 s on 4 vCPUs (AMD EPYC).", "Our DFT code, HSE06 single point (24 atoms, 32 k-points): 5.1 min on 32 vCPUs (AMD EPYC).", "Our DFT code, r²SCAN single point with band energies (24 atoms, 32 k-points, bands at 4 k-points): 32 s on 4 vCPUs (AMD EPYC).", "Our DFT code, r²SCAN DFPT Γ-point phonons, permittivity and Born charges with their ground state (24 atoms, 48 k-points, 160-point k-mesh for the density and further k-points of its own for the field's response): 8.0 min on 16 vCPUs (AMD EPYC).", "pydefect, finite-size charge corrections, 14 runs: 2 to 3 s each on 4 vCPUs, summing to 29 s.", "Its runs, timed or not, include those on the perfect crystal, and any on an element, but not those behind its hull of competing phases."]}}